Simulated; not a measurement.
{"formula": "Mo6SbS8", "space_group": "R-3", "property": "dilute substitutional solute", "of": {"solute": "Pd"}, "method": {"name": "r²SCAN supercell, relaxed in a fixed cell and corrected for its strain", "program": "dft", "known_error": "In pure non-magnetic metals, plain r²SCAN missed 22 measured heats of solution by 0.13 eV on average and up to 0.5, 32 changes of volume by 0.6 Å³ and up to 3.8, with transition metals' the worst, and 18 bindings with a vacancy by 0.07 eV and up to 0.2, and all three heats at saturation were 0.3 to 0.7 eV too high; no compound was checked."}, "notes": ["One atom of Pd took the place of one of Sb or S or Mo in a supercell of 60 atoms that repeats every 11.2 Å, and the atoms were relaxed in the fixed cell. Each of four unlike sites was calculated.", "An element's sites are numbered in the order in which the structure lists them.", "The values leave out spin–orbit coupling."], "values": {"replaces": "Sb", "heat_of_solution_from_its_element_eV": -0.46, "chemical_potential_of_the_replaced_atom_for_that_heat_from_its_element_eV": -0.11, "heat_of_solution_at_saturation_eV": 0.36, "change_of_volume_Å3_per_solute_atom": -2.5}, "structure": {"cell": {"a": 9.249, "c": 11.221}, "sites": [["Mo", "18f", 0.0159, 0.1738, 0.4011], ["Sb", "3a", 0, 0, 0], ["S", "6c", 0, 0, 0.2374], ["S", "18f", 0.0053, 0.3804, 0.2528]], "relaxed_in": "r²SCAN", "starting_structure": "a calculated one from the Materials Project"}, "ground_state": {"method": "r²SCAN", "program": "dft", "energy_above_hull_meV_per_atom": 88, "magnetic_order": "none"}, "notes_on_the_results": {"notes": ["Its heat of solution on Sb is −0.46 eV, counted from fcc Pd (space group Fm-3m, ferromagnetic in r²SCAN, unlike the real metal; the moments lower that metal by about 10 meV per Pd atom), so dissolving it gives off heat. By these energies the host lies above a mixture of other phases, and so can't grow in equilibrium. The conditions that those would set stand in for its growth, with a chemical potential, counted from the element at 0 K, of −0.11 eV for Sb. The heat would be 0.84 eV on S2, 0.98 eV on S1 and 1.19 eV on Mo. At saturation the heat on Sb is 0.36 eV, with chemical potentials, counted from the elements at 0 K, of −0.82 eV for Pd and −0.11 eV for Sb, in equilibrium with elemental Mo, solid MoS₂ from the Materials Project, solid Mo₂SbS₂ from the Materials Project and solid PdSb₂ from the Materials Project. The higher the heat at saturation, the less dissolves. The host lies 88 meV per atom above its competing phases of other formulas, and is taken as level with them for the chemical potentials, which is a convention: setting them by the host and some of those phases could move a heat by many times that much.", "With the Pd on Sb, relaxing moves the nearest atoms: 8 S by between 0.09 Å inwards and 0.14 Å outwards. The Pd ends 1.61 Å off the site, and as nearest neighbours has 3 S at 2.32 to 2.43 Å. By the cell's stress and the host's bulk modulus, each atom of Pd would shrink the crystal by 2.5 Å³, or 14% of a mean atom's volume. The solute is set against the supercell relaxed without it, which lies 0.20 eV under the undistorted crystal. The Pd has next to no moment.", "On Mo the Pd would change the volume by +0.0 Å³, and has 5 S at 2.37 to 2.75 Å and 4 Mo at 2.72 to 2.80 Å.", "With the Pd on S2 or S1, a check fails. The crystal itself has a lower form, into which the defect lets it relax. With the atom put back, the supercell of 60 atoms relaxes to 3 meV per atom under the crystal, or 0.20 eV in all. There Sb has moved furthest, by 0.44 Å, and to within 0.1 Å the space group is P1. In a metal, so small a gain may come from the sampling of k-points. That bears only on a much dearer site's figure.", "No site between the atoms was calculated. Each cell was relaxed again after the Pd had been pushed 0.3 Å off its place, so that no symmetry could hold it. That lowered the cell's energy by 0.91 eV for the lone Pd on Sb and 0.59 eV for the lone Pd on S1, and the results above are for those forms. A lower form may still have been missed. Zero-point motion and the entropy of vibrations are left out."]}, "run_times": {"this_property": ["Choice of a supercell: 2 s on 16 vCPUs (AMD EPYC).", "r²SCAN single point, 20 runs: from 10 s (15 atoms, 500 k-points) to 7.6 min (60 atoms, 5×5×5 k-mesh) on 16 vCPUs, summing to 65 min.", "r²SCAN relaxation in a fixed cell, 16 runs (60 atoms, 3×3×3 k-mesh): from 24 s (5 steps) to 27 min (spin-polarised, 19 steps) on 16 vCPUs (Intel Xeon), summing to 78 min.", "Together these used 38 vCPU-hours.", "Its runs, timed or not, include those on the perfect crystal, but not any shared ones behind its elements' energies and its competing phases."]}}